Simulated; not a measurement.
{"formula": "Mg6Rh5Ir", "space_group": "Immm", "property": "Mössbauer parameters", "of": {"nucleus": "193Ir"}, "method": {"name": "r²SCAN", "program": "dft", "known_error": "These runs use's own PAW data, which differ from the ground state's."}, "notes": ["Spin–orbit coupling is left out, which can move the gradients at and beside Ir. In our tests it moved some heavy elements' by next to nothing, and Bi's in Bi₂Se₃ by over half."], "structure": {"cell": {"a": 4.371, "b": 6.178, "c": 13.113}, "sites": [["Mg", "4g", 0, 0.2492, 0], ["Mg", "8l", 0, 0.2504, 0.3331], ["Rh", "2b", 0, 0.5, 0.5], ["Rh", "4i", 0, 0, 0.1672], ["Rh", "4j", 0.5, 0, 0.334], ["Ir", "2c", 0.5, 0.5, 0]], "relaxed_in": "r²SCAN", "starting_structure": "a calculated one from the Alexandria database"}, "values": {"sites": {"Ir": {"isomer_shift_mm_per_s": -0.17, "quadrupole_splitting_mm_per_s": -0.14, "Vzz_1e21_V_per_m2": -0.88, "asymmetry": 0.38, "Vzz_axis": "along b"}}}, "ground_state": {"method": "r²SCAN", "program": "dft", "energy_above_hull_meV_per_atom": 16, "magnetic_order": "none"}, "notes_on_the_results": {"notes": ["The parameters are for atoms at rest. Velocities are for the γ ray of 73 keV. The splitting has the sign of eQVzz, for the ground level's tabulated quadrupole moment Q of +751 mb (Stone, IAEA, INDC(NDS)-0833, 2021).", "At Ir, a coarser mesh of k-points changes the quadrupole splitting by 0.03 mm/s.", "By Löwdin's projections in the DFT code, Ir's d orbitals hold 8.62 electrons, and dxy + dx²−y² − (dxz + dyz)/2 − dz² is 0.00, with z along the axis of Vzz. These counts move charge from anions to cations, so they compare only between sites with like neighbours, and to about 0.03 electron. A positive imbalance makes Vzz more positive, but uneven p orbitals, which aren't counted, often outweigh it.", "The isomer shift is against Ir metal, from the density at the nucleus by a straight line that is fitted to the measured shifts of 7 sites. So few sites make the known error itself unsure, and five of them are complex ions, which we calculated in salts of our own choice."]}, "run_times": {"this_property": ["r²SCAN single point with electric field gradients (12 atoms, 1,125 k-points): 41 s on 4 vCPUs (Intel Xeon).", "r²SCAN single point with electric field gradients on a coarser k-mesh as a check (12 atoms, 480 k-points): 60 s on 4 vCPUs (Intel Xeon).", "r²SCAN single point (12 atoms, 480 k-points): 41 s on 4 vCPUs (AMD EPYC).", "Together these used 9.5 vCPU-minutes."]}}